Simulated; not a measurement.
{"material": "amorphous Ga₂O₃", "defect": "P in place of Ga", "method": "These results are calculated by density functional theory, in the hybrid HSE06 unless a key names another functional. The film is modelled by 6 periodic cells, with no surface, which were chosen from 8 for a low energy and a wide gap. First the learned potential PET-MAD-S 1.6 quenched them from the melt at about 50 K/ps, with springs to keep hot anions from pairing. r²SCAN then aged each by keeping whichever of over 100 local disturbances lowered it, and r²SCAN+rVV10 relaxed it to zero stress. Plain r²SCAN then relaxed its atoms once more. Each site is a random Ga atom of a cell. The film only relaxes about the defect, and isn't melted or annealed with it, so an impurity that was there during growth may be bonded otherwise. Our plane-wave PAW DFT code relaxed each charge at fixed volume and spin, first in r²SCAN (500 eV) from distorted starts and from the neighbouring charges' structures, and then in HSE06 (450 eV) from the best of those, at the k-point (¼, ¼, ¼), with Γ too for the band edges. Spin–orbit coupling and zero-point motion are left out. Charged cells have Kumagai and Oba's correction, and vertical levels that of Gake et al., both in our own code, with the film's dielectric constants from perturbation theory in r²SCAN, at Γ in one to three of its cells.", "known_error": "In our tests, mostly on vacancies, H and main-group guests in oxides and nitrides, a site's thermodynamic level in HSE06 moved by 0.05 eV in VASP at the same structures (root mean square), by 0.2 in a cell four times as large, and by 0.2 with 60% more starts, which moved a mean of six sites by 0.1. Most hardly moved, and a few by 1 eV or more. Those starts moved HSE06's vertical levels by 0.4 eV, and formation energies in both HSE06 and r²SCAN by 0.2, apart from two sites in Si₃N₄. Where we compared them, HSE06's gaps of such cells lay from about 1.5 eV under measured ones (SiO₂ and AlN) to about 1 over (Nb₂O₅), so whether a level near an edge is in a real film's gap isn't settled.", "check_against_measurements": "In HSE06, eleven vertical levels in amorphous oxides were 0.9 eV from measured absorption, photoemission and detrapping energies (root mean square), which misses our bar of 0.6, though an absorption also has the attraction that these leave out. The error in a change was 1.2 eV, against 2.1 for predicting none. HSE06's thermodynamic levels in two silicate glasses failed against redox potentials in melts: under 80% of pairs were in order, and changes were worse than predicting none. A melt compensates each charge and these cells don't, and the errors follow the defect's charge, by about 1 eV for each unit.", "definitions": "A level is the Fermi level at which two relaxed charges are equal in energy, whatever barrier lies between them. A vertical level keeps the atoms of its first charge, and has no attraction between electron and hole. Each method's edges are its own highest filled and lowest empty levels of the same cell with nothing added. They can be tail states, and they and the film's own traps can lie on the miscoordinated atoms that a fast quench leaves. U is the level at which a charge gains an electron less that at which it loses one. It is given only at sites where every carrier is on or beside the defect, and the spin on the P changes in both steps with no bond between anions made or broken, so its mean needn't be the difference of the mean levels. A carrier counts as spread if under about half of it lies in a sphere of 15 atoms' volume. So small a cell can't hold a shallow, hydrogen-like state. A state with no unpaired electron is spin-restricted. Each method has its own state of each charge, which is the lowest that it found, except that one with a spread carrier has to be 0.7 eV lower to count, and one with a carrier trapped elsewhere 0.5 eV. Charges that weren't tried can be lower, as the film itself can trap further carriers. A bond is any contact within 0.45 Å of the covalent radii's sum that no third atom bridges at over 80°. Formation energies have the Fermi level at the method's own valence edge, and exchange atoms with black P and α-Ga. They leave out what the glass itself gained, where undoing the defect shows a gain. If the P held all the change, its formal valence would be the charge plus 3. An atom's spin or share is that in its Voronoi cell.", "charges_tried": ["+2", "+1", "0", "−1"], "site": "2 of 6", "place_angstrom": [10.93, 10.79, 10.36], "bonds_of_the_Ga_that_was_there_in_r2scan": "O at 1.84, O at 1.87, O at 1.91, O at 1.95, O at 2.14 Å", "the_host_cells_atoms_by_number_of_bonds_in_r2scan": {"Ga": {"4": 19, "5": 19, "6": 4}, "O": {"2": 2, "3": 53, "4": 8}}, "structure_before_relaxing_made_from_the_r2scan_host": {"lattice_angstrom": [[10.772, 0.074, 0.26], [0.074, 10.744, 0.221], [0.26, 0.223, 10.659]], "positions_angstrom": {"Ga1": [8.66, 9.15, 8.93], "Ga2": [5.09, 0.14, 0.2], "Ga3": [2.61, 4.61, 4.23], "Ga4": [6.27, 3.37, 10.54], "Ga5": [1.39, 2.46, 10.1], "Ga6": [2.58, 6.67, 6.36], "Ga7": [7.23, 2.0, 4.93], "Ga8": [5.84, 1.56, 8.2], "Ga9": [10.03, 5.46, 1.34], "Ga10": [8.7, 2.37, 1.81], "Ga11": [0.92, 3.1, 2.36], "Ga12": [4.63, 1.23, 5.63], "Ga13": [4.9, 5.85, 9.79], "Ga14": [5.24, 5.26, 2.27], "Ga15": [0.95, 8.96, 5.02], "Ga16": [7.4, 4.46, 7.57], "Ga17": [3.65, 9.39, 5.98], "Ga18": [5.76, 6.94, 7.0], "Ga19": [5.61, 9.08, 8.8], "Ga20": [10.11, 10.98, 7.26], "Ga21": [9.74, 5.95, 9.29], "Ga22": [0.41, 8.39, 1.91], "Ga23": [4.31, 2.28, 2.69], "Ga24": [1.49, 1.57, 4.85], "Ga25": [3.27, 7.55, 3.47], "Ga26": [2.95, 7.79, 0.25], "Ga27": [2.09, 5.26, 9.38], "Ga28": [6.81, 7.63, 3.38], "Ga29": [5.12, 10.07, 3.13], "Ga30": [4.14, 4.08, 7.22], "Ga31": [7.16, 9.95, 5.97], "Ga32": [2.99, 10.2, 9.19], "Ga33": [10.86, 6.23, 4.3], "Ga34": [8.72, 1.88, 9.46], "Ga35": [8.7, 7.21, 5.88], "Ga36": [10.79, 3.38, 7.6], "Ga37": [7.86, 4.56, 4.27], "Ga38": [0.92, 8.17, 8.23], "Ga39": [8.25, 9.91, 1.34], "Ga40": [9.87, 0.3, 3.76], "Ga41": [7.17, 7.0, 0.48], "O42": [4.91, 7.31, 8.68], "O43": [9.12, 5.75, 4.71], "O44": [6.49, 4.9, 9.56], "O45": [9.9, 7.72, 8.8], "O46": [0.0, 9.32, 3.41], "O47": [5.4, 2.18, 4.23], "O48": [10.19, 9.26, 0.9], "O49": [7.25, 8.33, 9.73], "O50": [1.88, 8.6, 6.65], "O51": [7.67, 6.41, 7.15], "O52": [7.63, 8.35, 4.84], "O53": [10.49, 6.78, 2.52], "O54": [9.76, 1.83, 7.86], "O55": [1.87, 6.68, 4.57], "O56": [4.22, 7.48, 5.95], "O57": [7.63, 2.39, 0.34], "O58": [6.4, 0.94, 6.41], "O59": [3.78, 5.7, 3.22], "O60": [2.92, 0.62, 5.48], "O61": [0.81, 2.96, 5.79], "O62": [2.79, 2.83, 3.59], "O63": [4.08, 10.0, 7.77], "O64": [4.41, 2.29, 7.21], "O65": [3.24, 6.23, 10.67], "O66": [2.99, 4.82, 6.01], "O67": [8.68, 9.83, 7.24], "O68": [0.93, 4.59, 3.46], "O69": [6.25, 10.74, 9.34], "O70": [5.49, 6.38, 0.83], "O71": [2.75, 9.14, 4.31], "O72": [7.65, 3.6, 5.84], "O73": [6.44, 10.37, 1.71], "O74": [6.34, 8.75, 7.12], "O75": [7.81, 8.09, 1.88], "O76": [0.24, 10.02, 8.37], "O77": [5.3, 10.18, 4.97], "O78": [8.8, 10.69, 10.13], "O79": [8.27, 0.46, 4.75], "O80": [1.9, 0.68, 9.81], "O81": [10.39, 1.86, 10.51], "O82": [0.31, 10.75, 5.48], "O83": [5.05, 8.21, 3.03], "O84": [5.1, 2.04, 10.06], "O85": [1.62, 6.39, 7.92], "O86": [5.66, 5.04, 6.9], "O87": [9.98, 3.72, 1.88], "O88": [4.32, 9.54, 10.5], "O89": [10.46, 7.62, 5.7], "O90": [0.43, 1.56, 3.26], "O91": [6.69, 5.75, 3.37], "O92": [9.4, 4.57, 8.15], "O93": [3.77, 4.57, 8.93], "O94": [4.09, 0.6, 1.95], "O95": [7.28, 2.7, 8.48], "O96": [0.46, 5.71, 10.17], "O97": [2.0, 8.68, 9.66], "O98": [8.96, 0.56, 2.13], "O99": [8.76, 5.98, 10.94], "O100": [7.85, 2.97, 3.35], "O101": [5.19, 3.55, 1.62], "O102": [2.24, 8.05, 1.91], "O103": [1.3, 3.58, 8.66], "O104": [1.89, 3.05, 0.83], "P105": [10.93, 10.79, 10.36]}}, "gap_in_hse06_ev": 3.72, "gap_in_r2scan_ev": 2.51, "levels": [{"charges": "+2/+1", "above_valence_edge_in_hse06_ev": null, "below_conduction_edge_in_hse06_ev": null, "notes_on_hse06": ["Here there is no value, as a carrier is spread over the cell at charge +1."]}, {"charges": "+1/0", "above_valence_edge_in_hse06_ev": null, "below_conduction_edge_in_hse06_ev": null, "notes_on_hse06": ["Here there is no value, as a carrier is spread over the cell at charge +1."]}, {"charges": "0/−1", "above_valence_edge_in_hse06_ev": null, "below_conduction_edge_in_hse06_ev": null, "notes_on_hse06": ["Here there is no value, as a carrier is spread over the cell at charge −1."]}, {"charges": "+2/0", "above_valence_edge_in_hse06_ev": 3.86, "below_conduction_edge_in_hse06_ev": -0.14, "above_valence_edge_in_r2scan_ev": 2.9, "notes_on_hse06": ["Here it lies above the conduction edge, so charge 0 is at best metastable."]}], "vertical_levels": [{"from_charge": "0", "to_charge": "+1", "above_valence_edge_in_hse06_ev": 0.33, "below_conduction_edge_in_hse06_ev": 3.39}], "states_in_hse06": [{"charge": "+2", "unpaired_electrons": 0, "lowest_of_the_charges_tried_at_fermi_levels": "throughout the gap", "formation_energy_in_r2scan_ev": -4.61, "correction_included_in_hse06_ev": 0.45, "bonds_of_the_added_P": "O at 1.50, O at 1.52, O at 1.56, O at 1.57 Å", "unpaired_electrons_tried_in_either_method": [0], "starts": {"HSE06": 1, "r²SCAN": 8}, "largest_force_ev_per_angstrom": 0.01, "relaxed_positions_of_atoms_that_moved_over_0.15_angstrom": {"Ga1": [8.2, 8.35, 8.19], "Ga2": [4.19, 0.26, 0.26], "Ga5": [1.75, 2.27, 10.17], "Ga10": [8.66, 2.6, 1.85], "Ga19": [5.29, 9.16, 8.82], "Ga20": [10.2, 10.84, 7.46], "Ga28": [6.69, 7.71, 3.28], "Ga29": [4.87, 10.08, 3.12], "Ga30": [4.28, 4.1, 7.17], "Ga32": [2.41, 10.23, 8.87], "Ga35": [8.71, 7.26, 5.64], "Ga36": [10.85, 3.31, 7.73], "Ga39": [6.94, 9.65, 0.36], "Ga40": [9.88, 0.35, 3.9], "Ga41": [7.25, 6.84, 0.5], "O45": [9.9, 7.6, 8.7], "O48": [10.53, 9.6, 0.91], "O49": [7.42, 8.37, 9.86], "O51": [7.82, 6.73, 7.18], "O54": [9.83, 1.75, 8.02], "O57": [7.78, 2.56, 0.27], "O63": [3.93, 9.99, 7.79], "O66": [3.14, 4.84, 5.99], "O69": [6.37, 10.62, 9.36], "O70": [5.57, 6.21, 0.78], "O73": [5.94, 10.55, 1.58], "O74": [6.41, 8.82, 7.25], "O75": [7.52, 8.22, 1.72], "O76": [0.65, 10.06, 8.32], "O78": [8.82, 10.94, 10.55], "O79": [8.16, 0.47, 4.56], "O80": [2.74, 0.75, 9.91], "O81": [10.74, 1.54, 10.62], "O86": [5.83, 5.12, 6.9], "O88": [4.48, 9.35, 10.6], "O89": [10.47, 7.65, 5.53], "O90": [0.36, 1.63, 3.38], "O94": [3.68, 0.62, 2.1], "O98": [9.19, 0.72, 1.96], "O103": [1.29, 3.47, 8.86], "O104": [2.05, 2.9, 0.97], "P105": [10.07, 11.14, 11.49]}}, {"charge": "+1", "unpaired_electrons": 1, "carriers": "some spread over the cell", "bonds_of_the_added_P": "O at 1.50, O at 1.52, O at 1.56, O at 1.57 Å", "atoms_with_most_spin": [{"atom": "Ga16", "spin": 0.03, "from_the_added_atom_angstrom": 6.0, "bonds": "O at 1.92, O at 1.93, O at 1.98, O at 2.04, O at 2.11 Å"}], "other_minima": [{"uncorrected_energy_over_this_in_hse06_ev": 1.01, "unpaired_electrons": 1, "carriers": "on or beside the defect"}], "unpaired_electrons_tried_in_either_method": [1], "starts": {"HSE06": 2, "r²SCAN": 25}, "largest_force_ev_per_angstrom": 0.01, "relaxed_positions_of_atoms_that_moved_over_0.15_angstrom": {"Ga1": [8.2, 8.35, 8.19], "Ga2": [4.2, 0.27, 0.26], "Ga5": [1.76, 2.27, 10.17], "Ga10": [8.65, 2.61, 1.85], "Ga19": [5.3, 9.17, 8.82], "Ga20": [10.19, 10.85, 7.46], "Ga28": [6.69, 7.72, 3.28], "Ga29": [4.88, 10.1, 3.12], "Ga30": [4.28, 4.11, 7.18], "Ga32": [2.41, 10.24, 8.88], "Ga34": [8.64, 1.98, 9.36], "Ga35": [8.71, 7.26, 5.65], "Ga39": [6.95, 9.67, 0.36], "Ga40": [9.87, 0.36, 3.9], "Ga41": [7.24, 6.85, 0.5], "O48": [10.52, 9.61, 0.91], "O49": [7.41, 8.38, 9.86], "O51": [7.81, 6.73, 7.19], "O54": [9.83, 1.76, 8.01], "O57": [7.78, 2.57, 0.26], "O63": [3.92, 10.0, 7.8], "O69": [6.36, 10.64, 9.36], "O70": [5.55, 6.24, 0.79], "O73": [5.94, 10.58, 1.58], "O74": [6.41, 8.83, 7.25], "O75": [7.52, 8.24, 1.71], "O76": [0.64, 10.07, 8.32], "O78": [8.82, 10.95, 10.54], "O79": [8.16, 0.48, 4.57], "O80": [2.75, 0.75, 9.92], "O81": [10.76, 1.55, 10.63], "O86": [5.82, 5.13, 6.89], "O88": [4.48, 9.35, 10.6], "O89": [10.46, 7.66, 5.54], "O90": [0.36, 1.63, 3.38], "O94": [3.67, 0.63, 2.1], "O98": [9.19, 0.72, 1.96], "O103": [1.31, 3.48, 8.86], "O104": [2.06, 2.91, 0.98], "P105": [10.07, 11.14, 11.48]}}, {"charge": "0", "unpaired_electrons": 0, "carriers": "on or beside the defect", "formation_energy_in_r2scan_ev": 1.19, "bonds_of_the_added_P": "O at 1.55, O at 1.56, O at 1.62, Ga at 2.60 Å", "other_minima": [{"uncorrected_energy_over_this_in_hse06_ev": 0.3, "unpaired_electrons": 0}], "unpaired_electrons_tried_in_either_method": [0, 2], "starts": {"HSE06": 2, "r²SCAN": 31}, "largest_force_ev_per_angstrom": 0.045, "relaxed_positions_of_atoms_that_moved_over_0.15_angstrom": {"Ga1": [8.3, 8.26, 8.23], "Ga2": [4.19, 0.3, 0.23], "Ga5": [1.63, 2.05, 10.21], "Ga8": [5.57, 1.56, 8.15], "Ga9": [10.15, 5.33, 1.4], "Ga11": [1.01, 2.9, 2.53], "Ga19": [5.66, 9.23, 8.99], "Ga20": [10.32, 10.75, 7.77], "Ga21": [9.77, 5.79, 9.41], "Ga24": [1.24, 1.36, 5.39], "Ga25": [3.17, 7.57, 3.32], "Ga26": [2.97, 7.92, 0.06], "Ga27": [2.14, 5.05, 9.43], "Ga28": [6.62, 7.66, 3.41], "Ga29": [4.97, 10.14, 3.15], "Ga32": [2.6, 10.44, 8.61], "Ga34": [8.01, 1.36, 9.32], "Ga35": [8.69, 7.22, 5.65], "Ga36": [10.63, 3.08, 7.93], "Ga38": [1.02, 7.81, 8.29], "Ga39": [7.86, 10.08, 1.66], "O43": [9.04, 5.75, 4.58], "O45": [10.0, 7.51, 8.74], "O48": [10.3, 8.99, 0.68], "O50": [1.78, 8.49, 6.71], "O51": [7.84, 6.68, 7.2], "O54": [9.47, 1.59, 8.18], "O57": [7.68, 2.29, 0.23], "O59": [3.72, 5.75, 3.06], "O61": [0.57, 2.9, 6.05], "O64": [4.29, 2.35, 7.08], "O66": [3.14, 4.85, 5.92], "O67": [8.86, 9.69, 7.27], "O69": [6.58, 10.92, 9.16], "O73": [6.19, 10.66, 1.88], "O74": [6.49, 8.83, 7.28], "O75": [7.69, 8.21, 1.97], "O76": [1.28, 11.3, 7.75], "O78": [8.8, 10.64, 10.58], "O80": [2.86, 0.73, 9.88], "O81": [10.96, 0.93, 10.71], "O82": [0.09, 10.58, 5.62], "O85": [1.77, 6.17, 7.9], "O86": [5.78, 5.18, 6.95], "O87": [10.04, 3.55, 1.83], "O88": [4.61, 9.43, 10.59], "O90": [0.41, 1.52, 3.58], "O92": [9.29, 4.47, 8.25], "O94": [3.77, 0.61, 2.04], "O95": [6.99, 2.74, 8.44], "O97": [2.03, 8.82, 9.45], "O102": [2.24, 8.15, 1.76], "O103": [1.17, 3.35, 8.97], "O104": [1.92, 2.79, 0.96], "P105": [10.38, 10.4, 10.35]}}, {"charge": "−1", "unpaired_electrons": 1, "carriers": "some spread over the cell", "bonds_of_the_added_P": "O at 1.55, O at 1.56, O at 1.62, Ga at 2.59 Å", "atoms_with_most_spin": [{"atom": "Ga28", "spin": 0.03, "from_the_added_atom_angstrom": 5.7, "bonds": "O at 1.83, O at 1.85, O at 1.88, O at 1.89 Å"}], "other_minima": [{"uncorrected_energy_over_this_in_hse06_ev": 0.23, "unpaired_electrons": 1}], "unpaired_electrons_tried_in_either_method": [1], "starts": {"HSE06": 3, "r²SCAN": 33}, "largest_force_ev_per_angstrom": 0.037, "relaxed_positions_of_atoms_that_moved_over_0.15_angstrom": {"Ga1": [8.31, 8.25, 8.24], "Ga2": [4.24, 0.28, 0.24], "Ga5": [1.65, 2.04, 10.22], "Ga8": [5.57, 1.55, 8.15], "Ga9": [10.14, 5.32, 1.41], "Ga11": [1.0, 2.89, 2.53], "Ga19": [5.66, 9.21, 8.99], "Ga20": [10.34, 10.74, 7.78], "Ga21": [9.76, 5.78, 9.42], "Ga24": [1.24, 1.36, 5.38], "Ga25": [3.17, 7.56, 3.32], "Ga26": [2.97, 7.91, 0.06], "Ga27": [2.14, 5.05, 9.44], "Ga28": [6.62, 7.66, 3.43], "Ga29": [4.95, 10.14, 3.15], "Ga32": [2.62, 10.44, 8.62], "Ga34": [8.01, 1.36, 9.31], "Ga35": [8.69, 7.21, 5.65], "Ga36": [10.64, 3.07, 7.94], "Ga38": [1.03, 7.8, 8.29], "Ga39": [7.84, 10.08, 1.65], "O45": [10.0, 7.5, 8.75], "O48": [10.3, 8.98, 0.67], "O50": [1.79, 8.49, 6.71], "O51": [7.84, 6.66, 7.21], "O54": [9.48, 1.59, 8.18], "O57": [7.68, 2.28, 0.23], "O59": [3.71, 5.74, 3.06], "O61": [0.58, 2.9, 6.05], "O64": [4.28, 2.34, 7.08], "O66": [3.13, 4.84, 5.92], "O67": [8.86, 9.69, 7.29], "O69": [6.57, 10.91, 9.17], "O71": [2.64, 9.04, 4.35], "O73": [6.15, 10.65, 1.83], "O74": [6.49, 8.82, 7.28], "O75": [7.68, 8.22, 1.97], "O76": [1.3, 11.3, 7.76], "O78": [8.81, 10.65, 10.58], "O80": [2.88, 0.72, 9.89], "O81": [10.97, 0.93, 10.72], "O82": [0.1, 10.58, 5.62], "O85": [1.77, 6.16, 7.91], "O86": [5.78, 5.17, 6.94], "O87": [10.06, 3.53, 1.82], "O88": [4.61, 9.42, 10.58], "O90": [0.4, 1.51, 3.58], "O92": [9.31, 4.45, 8.25], "O94": [3.74, 0.61, 2.05], "O95": [6.99, 2.73, 8.44], "O97": [2.03, 8.81, 9.45], "O102": [2.23, 8.15, 1.76], "O103": [1.19, 3.33, 8.98], "O104": [1.93, 2.79, 0.97], "P105": [10.39, 10.4, 10.35]}}]}